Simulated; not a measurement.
{"formula": "GeS", "space_group": "P2_1/m", "property": "point defect", "of": {"defect": "Al on Ge's site"}, "method": {"name": "DD-RSH-CAM supercell at one k-point, with the atoms held where r²SCAN+rVV10 left them after a search in PBEsol, and corrected for its size", "program": "VASP 6.6.1, with our DFT code for the band gap and the permittivities, our DFT code for the step to the valence-band top, and pydefect 0.10.1 for the correction", "known_error": "Seventeen donors' levels were 0.19 eV from measured ones on average, but the six deeper than 0.1 eV were 0.4 off and the worst 1.7. Any check of this hybrid's levels against measurement, here or in the notes, used r²SCAN's step from the supercell's highest filled level to the valence-band top. None was repeated with the hybrid's own step, which is used here. That step is calculated in our DFT code, and is taken to be the same in VASP."}, "notes": ["Charges from +1 to −1 were calculated, in a supercell of 48 atoms whose images lie 10.6 Å apart. There, at one mean-value k-point, away from Γ, VASP relaxed nine defect structures with PBEsol, and then, with r²SCAN+rVV10, the best at each charge that the defect held. A relaxation stops, often at its first step in the second functional, once it is predicted to gain under 4 meV more in the first or 8 meV in the second, and that gain is counted. One that runs out of steps may have up to 50 meV left. The size correction (after Kumagai and Oba) uses a static permittivity of 10 to 40 by axis.", "Only the nearest neighbours are listed, so longer bonds may be left out."], "caution": "Some of these results are doubtful; see the notes after them.", "values": {"host_band_gap_eV": 0.39, "stable_charges": [1, -1], "further_charges_may_be_stable": true, "transition_levels": [{"charges": "+1/-1", "above_valence_band_eV": 0.14, "below_conduction_band_eV": 0.25}]}, "structure": {"cell": {"a": 4.495, "b": 3.636, "c": 5.639, "beta": 110.66}, "sites": [["Ge", "2e", 0.2421, 0.25, 0.389], ["S", "2e", 0.1326, 0.25, 0.7771]], "relaxed_in": "r²SCAN+rVV10", "starting_structure": "a calculated one from the Alexandria database"}, "ground_state": {"method": "r²SCAN+rVV10", "program": "our DFT code", "energy_above_hull_meV_per_atom": 50, "magnetic_order": "none"}, "notes_on_the_results": {"notes": ["The perfect crystal gains by a distortion that a defect or a carrier set off in another calculation, so it is probably unstable at 0 K, and these numbers are for the undistorted form.", "VASP then ran DD-RSH-CAM on three of the defect's structures and on the perfect cell, with the atoms held. Those are the states that were stable in r²SCAN or might become so, and the hybrid hasn't tested any other charge. The valence-band top is the perfect cell's highest level, moved by DD-RSH-CAM's own step from its k-point to the true top, and the gap of 0.4 eV is DD-RSH-CAM's by our DFT code. The step from the perfect cell's highest filled level to the valence-band top is 0.70 eV, by two DD-RSH-CAM runs in our DFT code on r²SCAN+rVV10's structures: the perfect supercell at its one k-point, and the crystal's own cell on a k-mesh. Having only one k-point shifts that level, usually downwards through the exact exchange, and counting the step from it cancels that error. DD-RSH-CAM's share of exact exchange falls from 100% at short range to 8% at long range, which is the inverse of the crystal's electronic permittivity, and is half way between at 0.4 Å.", "As the Fermi level rises through the gap, the defect's charge goes from +1 to −1. (+1/−1) lies 0.14 eV above the valence-band top and 0.25 eV below the conduction-band bottom. It takes more than one electron at once, but there the charge 0 lies 0.00 eV higher, so near that a negative U isn't shown.", "Counting from the valence-band top, the study from r²SCAN+rVV10's energies, in HSE06's gap of 0.5 eV, has (+1/0) at 0.11 eV; (0/−1) at 0.17 eV. That puts (+1/0) 0.36 eV and (0/−1) 0.29 eV below HSE06's conduction-band bottom.", "At a charge of −1, it has 3 S at 2.33 Å and 2 Ge at 2.63 to 2.69 Å, where Ge had 3 S at 2.42 Å and 2 Ge at 2.86 Å. At a charge of +1, it has 3 S at 2.26 to 2.32 Å and 2 Ge at 2.80 to 2.88 Å, where Ge had 3 S at 2.42 Å and 2 Ge at 2.86 Å, and lies 0.3 Å off the site.", "At a charge of +1 at least one starting structure didn't settle, or rearranged the whole cell, and is left out.", "The remaining notes are on the crystal's structure and ground state.", "Another structure of this formula, a measured one (COD 2107064) in space group Pnma, whose strongest bonds, judged by their lengths, form layers, lies 30 meV per atom below the crystal.", "In r²SCAN+rVV10, a gap as narrow as this crystal's is often half the real one, or less."]}, "run_times": {"this_property": ["Our DFT code, r²SCAN DFPT permittivity and Born charges with their ground state (4 atoms, 420 k-points, further k-points of its own for the field's response): 26 s on 16 vCPUs (AMD EPYC).", "Our DFT code, RPA@r²SCAN dielectric matrix at one q-point with its ground state (4 atoms, 9 k-points, 774 empty bands, 150 eV screening cutoff): 12 s on 4 vCPUs (Intel Xeon).", "Our DFT code, DD-RSH-CAM single point (4 atoms, 180 k-points): 33 s on 16 vCPUs (AMD EPYC).", "Our DFT code, DD-RSH-CAM's screened stand-in single point with band energies, 3 runs (4 atoms, 180 k-points): from 49 s (bands at 5 k-points) to 90 s (bands at 9 k-points) on 16 vCPUs (AMD EPYC), summing to 3.6 min.", "Our DFT code, r²SCAN single point, 2 runs (4 atoms): 4 s (96 k-points) and 8 s (420 k-points) on 4 vCPUs (AMD EPYC).", "Our DFT code, r²SCAN single point with band energies, 4 runs (4 atoms, 270 k-points): from 5 s (bands at 20 k-points) to 10 s (bands at 390 k-points) on 4 vCPUs (AMD EPYC), summing to 29 s.", "Our DFT code, HSE06 single point with band energies, 3 runs (4 atoms, 180 k-points): from 54 s (bands at 5 k-points) to 69 s (bands at 10 k-points) on 16 vCPUs (AMD EPYC), summing to 3.0 min.", "Our DFT code, r²SCAN single point with band energies (4 atoms, 200 k-points, bands at 4 k-points): 6 s on 4 vCPUs (AMD EPYC).", "Our DFT code, r²SCAN DFPT Γ-point phonons, permittivity and Born charges with their ground state (4 atoms, 420 k-points, further k-points of its own for the field's response): 32 s on 16 vCPUs (AMD EPYC).", "pydefect, finite-size charge corrections, 10 runs: 2 to 3 s each on 4 vCPUs, summing to 22 s.", "Our DFT code, DD-RSH-CAM single point of the perfect supercell for the step to the valence-band top (48 atoms, 1 k-point): 23 s on 16 vCPUs (Intel Xeon).", "Our DFT code, DD-RSH-CAM single point with band edges for the step to the valence-band top (4 atoms, 210 k-points): 20 s on 16 vCPUs (Intel Xeon).", "Its runs, timed or not, include those on the perfect crystal, and the semilocal search for the defect's structures."]}}